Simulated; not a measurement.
{"formula": "CaCuMgF6", "space_group": "C2/c", "property": "magnetic ordering temperature, exchange couplings and magnons", "method": {"name": "r²SCAN+U (U = 3 eV on Cu) fit to collinear orders' energies, with a classical Monte Carlo", "program": "The DFT code and UppASD 6.0.2", "known_error": "Our tests had too few crystals with such spins to give its error."}, "notes": ["These values belong to the calculated collinear order, which may well not be the real one, and another order would have others.", "The couplings are from the energies of collinear orders, with the relaxed crystal held. 15 runs were made, in cells of up to 36 atoms. The k-meshes have 24 to 48 points.", "The remaining notes are on the crystal's structure and ground state.", "In our tests on five chlorides and bromides, the gap in r²SCAN with a U was up to 1.5 eV too narrow. We have tested no fluoride, whose gap may be several eV too narrow.", "r²SCAN+U can choose the wrong magnetic order, or give one to a crystal that really has none.", "With a U, an order of the d orbitals can distort a crystal far more than it really does."], "caution": "The crystal's structure or ground state is in some doubt; see the notes after the results.", "structure": {"cell": {"a": 5.108, "b": 9.158, "c": 9.752, "beta": 91.2}, "sites": [["Ca", "4a", 0, 0, 0], ["Cu", "4e", 0, 0.3341, 0.25], ["Mg", "4e", 0, 0.6648, 0.25], ["F", "8f", 0.1496, 0.4918, 0.6379], ["F", "8f", 0.1825, 0.1758, 0.134], ["F", "8f", 0.1824, 0.1759, 0.6442]], "relaxed_in": "r²SCAN+U (U = 3 eV on Cu)", "starting_structure": "a calculated one from the Alexandria database"}, "values": {"curie_temperature_K": null}, "ground_state": {"method": "r²SCAN+U", "program": "dft", "energy_above_hull_meV_per_atom": 46, "magnetic_order": "ferromagnetic", "kind_of_order_is_decided_in_this_method": false}, "notes_on_the_results": {"notes": ["Without a U, this fit gave KCuF₃ five times its measured temperature, so with spins on Cu none of the figures below is given as a value.", "They are fitted to E = −Σ J e·e over pairs of unit vectors, so a positive J favours parallel spins. There are 6 couplings, out to 7.6 Å, which take in those of longer bonds. The fit misses the energies by 0.00 meV per spin, where those energies span 0.04 meV per spin. The spins are Cu 1.0 μB, by the orders' net moments.", "No coupling reaches 0.01 meV, so its spins are as good as free, and there are no values.", "The remaining notes are on the crystal's structure and ground state.", "The crystal's relaxation began in space group P-31c with 18 atoms in the primitive cell, and didn't keep that symmetry.", "The magnetic order is undecided, since the lowest states are too close to rank with confidence.", "The gap depends on the order: in r²SCAN+U and on the same k-points, another state, with opposed spins and no net moment, has a gap that is 0.05 eV wider."]}, "run_times": {"this_property": ["r²SCAN+U single point, 2 runs (18 atoms, 48 k-points, spin-polarised): 18 to 28 s each on 4 vCPUs (AMD EPYC).", "r²SCAN+U single point, 13 runs (36 atoms, 24 k-points, spin-polarised): 13 to 21 s each on 16 vCPUs (AMD EPYC), summing to 3.6 min.", "Together these used 61 vCPU-minutes."]}}